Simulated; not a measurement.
{"formula": "V4P2N", "space_group": "Pbam", "property": "relaxed structure and formation energy", "method": {"name": "r²SCAN", "program": "dft", "known_error": "On compounds other than oxides and halides in our tests, it missed measured formation enthalpies by 0.06 eV per atom and volumes by 1.6% on average. Its competing phases and elements may have used any of our builds. Put on one zero, their energies agreed within 0.13 meV per atom in nine of ten, but about one magnetic run in fifty ended in another state."}, "notes": ["A learned potential took the relaxation's first steps, and DFT finished it. No distortion of lower symmetry was looked for, except any that an order of spins or orbitals brings, so the crystal may be unstable against one.", "The hull is built from a list of measured and predicted phases of these elements, in the same method. Most of those were relaxed by a learned potential and then loosely by DFT, which in a few left the potential's cell as it was.", "In our tests the cohesive energies of 22 transition metals missed by 0.4 eV per atom on average, and a compound carries its elements' errors in proportion.", "The states at the Fermi level are averaged over about 0.1 eV.", "A label such as V1 counts that element's sites, in the structure's order.", "The formation energy is relative to bcc V, black P (measured enthalpies usually start from red P or else from white P, which lies higher) and N₂ molecules.", "Our list of phases has no other structure of this formula, so none was compared."], "values": {"formation_energy_eV_per_atom": -0.99, "energy_above_hull_meV_per_atom": 58, "cohesive_energy_eV_per_atom": 5.31, "band_gap_eV": 0.0, "states_at_fermi_level_per_eV_per_atom": 0.62, "unenhanced_sommerfeld_coefficient_mJ_per_K2_per_mol_of_atoms": 1.46, "density_g_per_cm3": 5.63, "volume_Å3_per_atom": 11.79, "magnetic_order": "none", "dimensions_of_bonding": 3, "is_polar": false, "nearest_neighbours_Å": {"V–N": 1.96, "V–P": 2.37}, "neighbours": {"V1": "2 N at 2.02 Å (99° apart), 3 P (1 at 2.37, 1 at 2.46 and 1 at 2.60 Å) and 9 V at 2.63 to 3.06 Å", "V2": "1 N at 1.96 Å, 4 P (2 at 2.39 and 2 at 2.40 Å) and 10 V at 2.76 to 3.16 Å", "P": "7 V at 2.37 to 2.60 Å and 1 P at 2.78 Å", "N": "6 V (2 at 1.96 and 4 at 2.02 Å)"}, "lowest_mixture_of_other_formulas": [{"formula": "V4P3", "space_group": "Cmcm", "share_of_atoms": 0.375, "formation_energy_eV_per_atom": -0.933, "structure_is_from": "the Materials Project"}, {"formula": "V12P7", "space_group": "P-6", "share_of_atoms": 0.339, "formation_energy_eV_per_atom": -0.916, "structure_is_from": "the Materials Project"}, {"formula": "VN", "space_group": "P-6m2", "share_of_atoms": 0.286, "formation_energy_eV_per_atom": -1.355, "structure_is_from": "the Materials Project"}], "energy_above_that_mixture_meV_per_atom": 58}, "structure": {"cell": {"a": 6.051, "b": 8.903, "c": 3.064}, "sites": [["V", "4g", 0.1909, 0.0707, 0], ["V", "4h", 0.1416, 0.8017, 0.5], ["P", "4g", 0.0648, 0.3504, 0], ["N", "2b", 0, 0, 0.5]], "relaxed_in": "r²SCAN", "before_relaxation": {"source": "a calculated one from the Alexandria database", "space_group": "Pbam", "cell": {"a": 6.076, "b": 8.99, "c": 3.08}, "sites": [["V", "4g", 0.192, 0.0683, 0], ["V", "4h", 0.1391, 0.8019, 0.5], ["P", "4g", 0.0665, 0.3492, 0], ["N", "2b", 0, 0, 0.5]]}}, "notes_on_the_results": {"notes": ["Through its 3 P and 2 N, V1 shares edges with 8 V, and corners with 12 V (V–N/P–V 99 to 180°). Through its 4 P and 1 N, V2 shares edges with 10 V, and corners with 9 V (V–N/P–V 134 to 180°).", "No lower state came from starting with parallel or opposed spins. The first, coarse run had moments, which died in the relaxation."]}, "run_times": {"relaxation_and_ground_state": ["The learned potential PET-OMat, first guess at the structure, which DFT may not use (14 atoms): 11 s on 4 vCPUs (AMD EPYC).", "r²SCAN single point, 12 runs (14 atoms): from 6 s (192 k-points, light settings) to 41 s (192 k-points, spin-polarised, light settings) on 4 vCPUs (AMD EPYC), summing to 4.6 min.", "r²SCAN single point, 5 runs: from 10 s (14 atoms, 192 k-points, spin-polarised, light settings) to 17 s (28 atoms, 96 k-points, spin-polarised, light settings) on 16 vCPUs (AMD EPYC), summing to 66 s.", "r²SCAN relaxation, 3 runs (14 atoms): from 19 s (528 k-points, 5 steps) to 38 s (216 k-points, spin-polarised, 8 steps) on 16 vCPUs (AMD EPYC), summing to 88 s.", "r²SCAN single point with band energies (14 atoms, 270 k-points, bands at 250 k-points): 12 s on 16 vCPUs (AMD EPYC).", "Together these used 64 vCPU-minutes."]}}